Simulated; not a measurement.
{"step": "NH2* + O* → NH* + OH*", "face": "NiSi₂(111)", "about": "Part of a network of reactions for the thermal atomic layer deposition of NiSi2 on itself. The slab was cut from the crystal at rev-vdW-DF2's lattice (a = 5.437 Å), and is 10.9 Å thick, with its lowest 50% of atoms held and Si outermost. In rev-vdW-DF2 it had the lowest surface energy of 18 endings of 9 low-index faces that aren't polar, each in its smallest cell, at chemical potentials midway between those of the film's equilibria with its two neighbouring solids. In rev-vdW-DF2's tests of this slab with Cl, CO and an adatom, a finer k-mesh than the energies' moved an energy of adsorption by up to 0.02 eV (2.5%), a wider cell (where the site was the same) by 0.009 eV (1.1%), and more held layers by 0.01 eV (1.2%), where the percentages are of those energies' mean size.", "method": "Plane-wave PAW DFT in our DFT code. rev-vdW-DF2 made the structures and vibrations, from starts that learned potentials proposed, and r²SCAN+rVV10, optB88-vdW and RPBE are single points on those structures. optB88-vdW is close kin to rev-vdW-DF2, so their agreement shows little, and RPBE has no dispersion, so it binds large fragments too weakly. A star marks what is adsorbed. Each fragment is alone in its cell on a clean face, where a film that grows is crowded and rough. Energies are electronic, with no zero-point energy unless they say so. The slab is Ni36Si72, with its lowest 54 atoms held, in a cell of 1.15 nm² by 27.5 Å, with a dipole correction. Its k-mesh is 2×2 shifted for structures and 3×3 shifted for energies, which are extrapolated from a Gaussian smearing of 0.2 eV. Each energy had a search for lower electronic states. rev-vdW-DF2's also tested for a magnet, and the other methods have spin only where it found one. Wavenumbers are with the slab held still, so by the reduced mass the stretch of a bond to one of its atoms is too low, by up to about half where that atom is much the lighter. Reactants and products are each at their lowest found, and apart, from runs that aren't among those timed here. Atoms count as bonded within 1.22 times the sum of their covalent radii plus 0.1 Å, and hollows of different stacking aren't told apart.", "search": "The learned potential PET-MAD began 18 scans and 40 guesses with the bonds half made, and refined the lowest, which it also tried at 24 other places. Another learned potential climbed from 32 copies of the lowest tops. DFT tried 1 of the lowest paths, and a lower one may exist. Moves between sites and conformers are taken to be faster than the step. One calculator jumped between all these structures, which is the likely cause of any warning on its trajectory's energy.", "known_errors": ["Against 15 barriers of small molecules on Ru, Rh, Ir and NiAl, derived from measurements (three are those of functionals that match molecular beams, one of them RPBE), the mean absolute error was 0.41 eV (46% of the mean size) in rev-vdW-DF2, 0.50 (55%) in r²SCAN+rVV10, 0.35 (39%) in optB88-vdW and 0.16 (18%) in RPBE. On average rev-vdW-DF2 put the 7 from the gas 0.56 eV (77%) too low, the 5 splittings on the surface 0.29 eV (31%) too low and the 3 recombinations 0.28 eV (22%) too high. In rev-vdW-DF2, 29 differences between them of over 0.2 eV (0.87 on average) were 58% off, and 86% had the right sign. So rev-vdW-DF2 missed our pass mark (0.2 eV and 25%, with differences under 50% off and 85% right in sign). RPBE met it. Trends between faces are barely tested. No measured case had a halogen, a precursor or a large ligand, or was on Mo or a silicide.", "A random 162 steps were searched again on PET-MAD alone, about three times as hard and from another seed. In rev-vdW-DF2 its top was over 0.1 eV lower (about 14% of a typical barrier) in 24, and that much higher in 11. Only 10 of the lower ones were converged saddles that lead to the products, and those were at most 0.5 eV lower.", "As a test of the program alone, VASP made r²SCAN+rVV10 single points on the same structures for 1099 steps of smaller fragments without spin. Its barriers differed from our DFT code's by a mean 0.004 eV (0.6% of their mean size), and by at most 0.03."], "outcome": "The top is a saddle that was converged on DFT's forces, with a negative curvature along its mode. DFT relaxations from its two sides gave the structures before and after it. Those could stop at 0.05 eV/Å, so either may be a shelf and no true minimum.", "top_above_the_reactants_eV": {"rev-vdW-DF2": 0.24, "r²SCAN+rVV10": 0.26, "optB88-vdW": 0.32, "RPBE": 0.47, "range": "0.23 eV, 71% of their mean size (0.08 eV without RPBE)"}, "reaction_energy_eV": {"rev-vdW-DF2": 0.09, "r²SCAN+rVV10": 0.2, "optB88-vdW": 0.12, "RPBE": 0.26, "range": "0.17 eV, 101% of their mean size (0.11 eV without RPBE)", "signs": "agree"}, "rates": {"about": "By transition-state theory, at kT/h over the highest in free energy of the top and the two sides, with no tunnelling, diffusion or count of equivalent paths. Where two fragments meet, a constant is per site, and is to be multiplied by both coverages. The adsorbate's atoms vibrate harmonically on a rigid slab, with imaginary modes and those under 50 cm⁻¹ raised to that, which understates the entropy of what is loosely bound.", "°C": [200, 300, 400], "forward": {"rev-vdW-DF2_zero_point_change_to_the_top_eV": -0.08, "rev-vdW-DF2_prefactor_over_the_top_at_300_°C_per_s": "1.9e+11", "log10_rate_constant_per_s": {"rev-vdW-DF2": [9.7, 9.9, 10.1], "r²SCAN+rVV10": [9.5, 9.7, 9.9], "optB88-vdW": [8.8, 9.2, 9.5], "RPBE": [7.2, 7.9, 8.3], "range": [2.5, 2.0, 1.8], "range_without_RPBE": [0.9, 0.7, 0.6]}}, "backward": {"rev-vdW-DF2_zero_point_change_to_the_top_eV": -0.09, "rev-vdW-DF2_prefactor_over_the_top_at_300_°C_per_s": "1.2e+12", "log10_rate_constant_per_s": {"rev-vdW-DF2": [11.4, 11.5, 11.6], "r²SCAN+rVV10": [12.5, 12.4, 12.3], "optB88-vdW": [10.9, 11.1, 11.2], "RPBE": [10.8, 11.0, 11.1], "range": [1.7, 1.4, 1.2], "range_without_RPBE": [1.6, 1.3, 1.1]}}}, "in_rev-vdW-DF2": {"apart": {"NH2*": "N to 1 Si", "O*": "O to 1 Si", "NH*": "N to 1 Ni and 2 Si", "OH*": "O to 1 Si"}, "along_the_path": {"before": {"eV_against_the_top_on_the_structures_mesh": -0.15, "parting_N1–H3_Å": 1.05, "forming_H3–O4_Å": 1.82, "bonded": "N to 1 Ni and 1 Si; O to 1 Si"}, "top": {"eV_against_the_top_on_the_structures_mesh": 0.0, "parting_N1–H3_Å": 1.29, "forming_H3–O4_Å": 1.24, "bonded": "N to 1 Ni and 1 Si; O to 1 Si"}, "after": {"eV_against_the_top_on_the_structures_mesh": -0.14, "parting_N1–H3_Å": 1.88, "forming_H3–O4_Å": 1.0, "bonded": "N to 1 Ni and 1 Si; O to 1 Si"}}, "at_the_top": {"bonds_to_the_slab_Å": {"N1–Si(s)": [1.73], "N1–Ni(s)": [2.15], "O4–Si(s)": [1.6]}, "own_bonds_Å": {"N1–H2": 1.03, "N1–H3": 1.29, "H3–O4": 1.24}, "bader_charge_e": -2.0, "bader_charges_e": {"N1": -1.52, "H2": 0.37, "H3": 0.56, "O4": -1.41}, "work_function_eV": {"clean": 4.74, "with_it": 5.05}, "d_band_centre_of_the_bonded_atoms_when_clean_eV": -2.67, "largest_move_of_a_slab_atom_Å": 0.11, "wavenumbers_cm-1": "1113i 146 215 245 479 708 725 782 872 1249 1470 3361", "structure_Å": "N1 0.00 0.00 1.21; H2 -0.86 -0.14 1.76; H3 0.95 -0.78 1.60; O4 1.78 -1.70 1.65; Ni(s) -0.06 -0.95 -0.72; Si(s) 0.01 1.32 0.09; Si(s) 1.97 -2.09 0.10"}}, "run_times": ["a search for a fragment's poses with the learned potential PET-MAD (111 atoms): 384 s on 16 vCPUs (AMD EPYC).", "a search for a step's saddles with the learned potential PET-MAD (112 atoms): 2,171 s on 16 vCPUs (AMD EPYC).", "rev-vdW-DF2 search for a saddle and its ends in our DFT code, with the learned potential PET-MAD choosing the steps (112 atoms): 402 s on 16 vCPUs (AMD EPYC).", "rev-vdW-DF2 relaxation of a slab in our DFT code (108 atoms): 33 s on 16 vCPUs (AMD EPYC).", "rev-vdW-DF2 single point on a slab in our DFT code, with a search for lower electronic states, 3 runs (108 to 112 atoms): 26 to 959 s each on 16 vCPUs (AMD EPYC, Intel Xeon).", "r²SCAN+rVV10 single point on a slab in our DFT code, with a search for lower electronic states, 2 runs (108 to 112 atoms): 128 to 161 s each on 16 vCPUs (AMD EPYC).", "optB88-vdW single point on a slab in our DFT code, with a search for lower electronic states, 2 runs (108 to 112 atoms): 47 to 107 s each on 16 vCPUs (AMD EPYC).", "RPBE single point on a slab in our DFT code, with a search for lower electronic states, 2 runs (108 to 112 atoms): 45 to 52 s each on 16 vCPUs (AMD EPYC).", "searches for saddles and their ends with a learned potential, and not DFT (112 atoms): 36 s on one shared H100.", "rev-vdW-DF2 force constants of an adsorbate by finite differences in our DFT code (112 atoms): 315 s on 16 vCPUs (AMD EPYC)."]}